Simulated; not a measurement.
{"formula": "K3BiPu2O9", "space_group": "Cm", "property": "refractive index and optical absorption", "method": {"name": "r²SCAN by independent particles, moved to HSE06's gap, without excitons, local fields, phonons or spin–orbit coupling", "program": "dft", "known_error": "We have no test on magnets, and in our tests on 54 other crystals with direct gaps over 1.2 eV, it missed the refractive index measured below the gap by 3% on average."}, "notes": ["Spin–orbit coupling, which is left out, splits a partly filled f shell, and may change the gap and this spectrum markedly.", "The onsets share the error of HSE06's gap. We have no test on such magnets, and in our tests on four magnetic dioxides of actinides HSE06 missed the measured gap by 0.3 eV on average.", "The remaining notes are on the crystal's structure and ground state.", "A partly filled 5f shell has several states in r²SCAN, and a calculation can end in one that is up to 0.1 eV per atom above the lowest, with another gap and another ranking of the magnetic orders. An order of the 5f electrons can distort a crystal far more here than it really does: in our tests it strained a cubic one by 3.5%.", "r²SCAN puts the filled 5f levels of plutonium too high and the empty ones too low, so the real gap may be much wider than r²SCAN's, as it was by 1.5 to 2 eV in our tests of three dioxides.", "With spin–orbit coupling a gap in r²SCAN is usually too narrow, so it needn't be nearer the real one than the gap without.", "r²SCAN can choose the wrong magnetic order, or give one to a crystal that really has none."], "caution": "Some of these results are doubtful; see the notes after them.", "values": {"refractive_index_at_long_wavelengths": 2.27, "electronic_permittivity": 5.15, "refractive_index_at_589_nm": 2.64, "refractive_index_at_589_nm_by_polarisation": {"at 34° from a": 2.33, "at 35° from c": 2.77, "along b": 2.78}, "birefringence_at_long_wavelengths": 0.194, "birefringence_at_589_nm": 0.446, "abbe_number": null, "onset_of_direct_absorption_at_1_per_μm_eV": 2.19, "onset_above_band_gap_eV": 0.18, "onset_of_direct_absorption_at_10_per_μm_eV": 2.27, "direct_absorption_at_589_nm_per_μm": 0, "efficiency_of_an_ideal_solar_cell_0.5_μm_thick_by_direct_absorption_percent": 16.9}, "structure": {"cell": {"a": 10.568, "b": 6.097, "c": 7.579, "beta": 90.79}, "sites": [["K", "2a", 0, 0, 0], ["K", "2a", 0.3301, 0, 0.6608], ["K", "2a", 0.665, 0, 0.317], ["Bi", "2a", 0.3444, 0, 0.1606], ["Pu", "2a", 0.6596, 0, 0.8189], ["Pu", "2a", 0.9921, 0, 0.4985], ["O", "2a", 0.144, 0, 0.3788], ["O", "2a", 0.506, 0, 0.0053], ["O", "2a", 0.8361, 0, 0.624], ["O", "4b", 0.0737, 0.2614, 0.6736], ["O", "4b", 0.2464, 0.2737, 0.9523], ["O", "4b", 0.4195, 0.2552, 0.3297]], "relaxed_in": "r²SCAN", "starting_structure": "a calculated one from the Alexandria database"}, "ground_state": {"method": "r²SCAN", "program": "dft", "energy_above_hull_meV_per_atom": 33, "magnetic_order": "antiferromagnetic"}, "notes_on_the_results": {"notes": ["Every transition is moved up by 1.32 eV, which makes the least direct gap 2.19 eV, as in HSE06. The band gap in HSE06 is 2.01 eV, and without phonons nothing is absorbed between the two.", "The transition across r²SCAN's least direct gap is weak: its Kane energy 2|p|²/m is 0.02 eV, as a mean over polarisations. No transition at that point up to 3.0 eV higher has a mean Kane energy of 1 eV. But absorption is strong just above that gap, so the transition across the least direct gap doesn't describe the edge.", "The polarisations' onsets lie close together: their spread, from where one reaches 1 per μm to where all do, is 0.02 eV.", "Up to 9 eV, the mean ε₂, smoothed by 0.1 eV, has 6 peaks, of which the lowest in energy and the most prominent are 2.1 at 2.3 eV, 4.0 at 3.5 eV, 4.3 at 4.3 eV and 4.2 at 6.7 eV.", "The mean index rises by 0.0713 from 656 to 486 nm, for an Abbe number of 23.0, which doesn't count, since the crystal absorbs at or near those wavelengths.", "Sunlight (AM1.5G) offers 14.4 mA/cm² above the band gap of 2.01 eV, of which a film 500 nm thick on a mirror, with no reflection at its front, absorbs 10.8 by direct transitions. With only the radiative loss of a perfect absorber with that gap, a film's efficiency would be 16.9%. That is as uncertain as the absorption near the edge.", "The shift exceeds the gap that it corrects, so the strength of the absorption near the edge is uncertain. Where that absorption is strong, the index is uncertain too, even at long wavelengths. In a magnet one shift for all transitions is crude, and those within an ion's own shell, which colour many such crystals, are missing. With Bi and Pu, spin–orbit coupling could lower the edge by anything from almost nothing to about 1.2 eV, and no value from this spectrum is corrected for that. If p, d or f levels of Bi and Pu form a band edge, spin–orbit coupling mixes them, which can brighten a weak or forbidden transition, though not one that parity forbids. r²SCAN misplaces the f levels of Pu, so the transitions from or to them are unreliable.", "The remaining notes are on the crystal's structure and ground state.", "The crystal's relaxation began in space group P-3m1 with 15 atoms in the primitive cell, and didn't keep that symmetry.", "The ground state's moments on plutonium are the spins alone, without the orbital moments that spin–orbit coupling brings. The real moments on plutonium, and their order, may be quite different, or they may vanish."]}, "run_times": {"this_property": ["HSE06 single point with band energies (30 atoms, 24 k-points, bands at 5 k-points, spin-polarised): 22 min on 32 vCPUs (Intel Xeon).", "PBEsol+U single point, 2 runs (30 atoms, 9 k-points, spin-polarised): 64 s to 2.6 min each on 4 vCPUs (Intel Xeon).", "PBEsol+U search for the lowest filling of the orbitals (30 atoms, 9 k-points, spin-polarised, light settings): 16 min on 4 vCPUs (Intel Xeon).", "HSE06 single point with band energies, with its SCF unconverged, 2 runs (30 atoms, 24 k-points, bands at 5 k-points, spin-polarised): 4.7 to 9.3 min each on 32 vCPUs (Intel Xeon).", "r²SCAN single point with independent-particle optics, 2 runs (30 atoms, 72 k-points, spin-polarised): 2.1 min (1 k-point for the optics, 88 empty bands) and 81 min (148 empty bands, k·p interpolation between the k-points) on 16 vCPUs (Intel Xeon).", "Together these used 43 vCPU-hours."]}}